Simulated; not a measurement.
{"material": "amorphous In₇₁Zn₂₉ oxide", "family": "amorphous oxide semiconductors", "design": {"base": "In", "second": "Zn", "second_percent": 29, "third": null, "third_percent": 0, "fourth": null, "fourth_percent": 0}, "nominal_atomic_percent": {"In": 30.15, "O": 57.54, "Zn": 12.31}, "method": "One cell of this glass, which learned potentials quenched from the melt and DFT then relaxed. One cell's values scatter about the glass's. Springs kept the hot anions from pairing. So fast a quench leaves more disorder than a real glass has, and the composition may really crystallise or unmix. VASP then calculated the cells in r²SCAN+rVV10 at one k-point, without spin. A cell counts as relaxed if no force is over 0.15 eV/Å. A learned potential proposes how the ions follow a strain or a field, and directions in which it slides are pinned. That can leave one cell's modulus a fifth too high. The moduli are Voigt's averages, an upper bound. Neighbours are counted within 1.32 times the cation's usual distance to its three nearest anions, and their means are over the cations. The mean bond length averages each kind of bond's median. The formation energy is from the elements' crystals and molecules, whose runs had their own cutoff and k-meshes, with no correction. The electrons' responses are plain r²SCAN's. The spectrum is of independent electrons on a finer mesh, with the empty bands raised by HSE06's shift. Tauc's line is fitted where α is 30,000 to 200,000 per cm, and no gap is given where it ends well below the cells' lowest transitions. The index is at 633 nm, from ε∞ in a finite field, with that spectrum's dispersion.", "check_against_measurements": {"summary": "Against measurements on dense films and bulk glasses of oxides and oxynitrides, this method's mean error, and its root-mean-square error in a change, were: density 1% low and 5% (45 cases); Young's modulus 18% low and 21% (29 cases); index 1% high and 3% (34 cases); dielectric constant κ 3% low and 37% (76 cases); Tauc gap 13% low and 23% (31 cases, and 1 with no value). Over amorphous materials of all sorts, they were 1% high and 2% for 50 bond lengths, and 1% high and 13% for 53 coordination numbers. No formation energy or thermal conductivity was compared.", "properties": {"density": {"bar": "met", "least_change_taken_as_resolved": "12%"}, "Young's modulus": {"bar": "missed, with an error in a change of 21% (23% among films), against a bar of 11% and 64% for predicting no change", "least_change_taken_as_resolved": "26%"}, "refractive index": {"bar": "missed, with an error in a change of 4.1% among films, against a bar of 3.5% and 19% for predicting no change", "least_change_taken_as_resolved": "7%"}, "dielectric constant κ": {"bar": "missed, with an error in a change of 37% (45% among films), against a bar of 15% and 90% for predicting no change", "least_change_taken_as_resolved": "57%"}, "mean bond length": {"bar": "missed, with an error in a change of 2.7% among films, against a bar of 2% and 22% for predicting no change", "least_change_taken_as_resolved": "4%"}, "mean coordination number": {"bar": "missed, with an error in a change of 13% (15% among films), against a bar of 10% and 69% for predicting no change", "least_change_taken_as_resolved": "17%"}}}, "atoms_in_the_cell": {"In": 30, "O": 57, "Zn": 12}, "density_g_per_cm3": 6.502, "youngs_modulus_gpa": 109.066, "mean_coordination": 5.167, "mean_bond_length_angstrom": 2.113, "formation_energy_ev_per_atom": -1.712, "bulk_modulus_gpa": 118.216, "shear_modulus_gpa": 40.508, "failures": [], "structure_from_the_learned_potential": {"cubic_cell_side_angstrom": 10.981, "positions_angstrom": {"In": [[10.321, 1.262, 6.748], [4.827, 2.573, 9.127], [5.455, 7.718, 5.598], [2.629, 8.653, 10.352], [0.916, 5.876, 5.327], [5.774, 10.297, 3.175], [2.794, 6.871, 7.679], [8.055, 10.306, 5.922], [4.296, 2.512, 2.861], [2.078, 2.307, 5.187], [5.741, 5.98, 8.657], [8.553, 6.066, 9.938], [6.446, 5.636, 2.314], [3.698, 5.602, 0.129], [5.066, 1.379, 5.938], [5.161, 10.028, 8.195], [2.09, 10.974, 2.25], [8.767, 7.973, 4.064], [10.452, 9.414, 0.936], [10.809, 2.301, 3.196], [10.15, 1.492, 0.183], [8.643, 9.097, 9.184], [0.044, 8.815, 7.251], [2.733, 9.588, 5.519], [2.041, 0.897, 8.588], [7.293, 0.204, 0.079], [0.504, 3.93, 8.427], [0.552, 6.381, 10.661], [7.807, 3.315, 7.018], [1.844, 3.037, 0.327]], "O": [[9.035, 3.385, 3.247], [9.927, 9.242, 5.384], [10.375, 8.536, 2.765], [3.176, 4.14, 1.612], [1.588, 5.218, 7.165], [4.743, 6.003, 6.816], [5.983, 3.607, 2.286], [7.854, 4.95, 0.626], [2.214, 6.43, 3.685], [9.53, 7.601, 8.095], [2.219, 7.223, 0.842], [2.104, 2.005, 2.812], [5.186, 4.445, 9.997], [0.224, 1.041, 4.84], [0.563, 2.011, 9.733], [5.931, 1.322, 3.935], [7.456, 7.903, 5.944], [9.769, 7.766, 10.77], [4.381, 9.704, 10.19], [6.95, 10.249, 9.209], [1.303, 7.778, 9.024], [0.167, 5.779, 1.767], [8.26, 1.876, 0.788], [9.723, 3.055, 7.624], [4.093, 0.884, 7.981], [6.417, 9.73, 1.237], [7.661, 9.778, 3.887], [5.815, 2.85, 7.322], [6.038, 10.518, 6.357], [1.456, 10.366, 7.308], [8.254, 6.263, 3.029], [3.141, 1.746, 10.294], [4.172, 0.414, 2.059], [6.931, 7.435, 9.743], [1.565, 7.807, 6.118], [1.976, 4.73, 10.058], [7.15, 4.117, 5.196], [1.33, 2.303, 7.17], [4.468, 8.854, 4.093], [3.286, 0.57, 5.167], [9.821, 6.194, 5.354], [10.953, 3.145, 1.252], [9.496, 10.485, 7.649], [8.348, 1.482, 5.754], [4.059, 8.643, 7.015], [5.009, 6.866, 1.334], [1.732, 9.487, 3.622], [10.277, 4.999, 9.773], [5.309, 6.159, 4.081], [10.777, 0.382, 2.08], [1.471, 10.076, 0.396], [0.913, 3.937, 4.327], [3.989, 6.977, 9.474], [5.831, 1.686, 10.71], [9.336, 10.556, 10.618], [4.036, 3.178, 4.916], [7.658, 5.279, 8.042]], "Zn": [[8.551, 6.565, 6.825], [9.526, 4.717, 1.671], [10.878, 10.179, 3.992], [5.217, 4.654, 5.383], [1.05, 7.535, 2.583], [1.658, 4.801, 2.675], [3.92, 7.184, 3.082], [4.359, 0.42, 0.165], [6.87, 3.218, 0.589], [8.754, 4.925, 4.398], [7.511, 2.417, 4.013], [5.781, 8.3, 0.115]]}}, "structure_relaxed_by_dft": {"cubic_cell_side_angstrom": 10.95, "positions_angstrom": {"In": [[10.311, 1.226, 6.781], [4.766, 2.572, 9.063], [5.451, 7.717, 5.577], [2.621, 8.629, 10.326], [0.934, 5.835, 5.334], [5.767, 10.263, 3.158], [2.802, 6.844, 7.659], [8.029, 10.261, 5.929], [4.267, 2.505, 2.829], [2.073, 2.312, 5.23], [5.742, 5.953, 8.626], [8.555, 6.07, 9.874], [6.454, 5.654, 2.303], [3.708, 5.585, 0.138], [5.062, 1.364, 5.89], [5.142, 9.993, 8.158], [2.085, 10.929, 2.236], [8.77, 7.935, 4.081], [10.407, 9.402, 0.94], [10.767, 2.301, 3.2], [10.076, 1.517, 0.196], [8.602, 9.071, 9.172], [0.041, 8.753, 7.256], [2.714, 9.562, 5.501], [2.02, 0.848, 8.613], [7.247, 0.243, 0.064], [0.52, 3.901, 8.447], [0.565, 6.355, 10.677], [7.794, 3.236, 6.959], [1.842, 2.992, 0.407]], "O": [[9.013, 3.402, 3.227], [9.909, 9.222, 5.39], [10.335, 8.512, 2.761], [3.224, 4.15, 1.636], [1.623, 5.169, 7.166], [4.734, 5.986, 6.794], [6.015, 3.587, 2.296], [7.81, 4.997, 0.608], [2.233, 6.408, 3.708], [9.489, 7.533, 8.109], [2.242, 7.225, 0.873], [2.085, 2.018, 2.642], [5.216, 4.411, 9.994], [0.25, 1.06, 4.846], [0.541, 1.98, 9.727], [5.913, 1.322, 3.894], [7.446, 7.876, 5.971], [9.756, 7.75, 10.756], [4.371, 9.671, 10.152], [6.93, 10.272, 9.146], [1.299, 7.733, 9.009], [0.189, 5.774, 1.794], [8.184, 1.944, 0.766], [9.731, 3.081, 7.572], [4.062, 0.864, 7.936], [6.427, 9.709, 1.227], [7.629, 9.71, 3.891], [5.777, 2.849, 7.273], [5.988, 10.447, 6.293], [1.448, 10.324, 7.29], [8.266, 6.236, 3.034], [3.119, 1.744, 10.269], [4.161, 0.39, 2.05], [6.919, 7.445, 9.679], [1.555, 7.769, 6.103], [1.991, 4.689, 10.077], [7.124, 4.094, 5.163], [1.365, 2.283, 7.202], [4.444, 8.839, 4.073], [3.267, 0.574, 5.091], [9.816, 6.18, 5.357], [10.887, 3.154, 1.256], [9.51, 10.401, 7.685], [8.349, 1.415, 5.861], [4.032, 8.611, 6.996], [5.014, 6.86, 1.322], [1.715, 9.446, 3.601], [10.262, 4.971, 9.785], [5.323, 6.156, 4.062], [10.717, 0.378, 2.102], [1.457, 10.069, 0.369], [0.927, 3.907, 4.319], [3.997, 6.947, 9.454], [5.782, 1.698, 10.642], [9.271, 10.545, 10.614], [4.009, 3.174, 4.876], [7.635, 5.205, 8.028]], "Zn": [[8.52, 6.498, 6.821], [9.494, 4.734, 1.659], [10.818, 10.175, 3.977], [5.199, 4.644, 5.372], [1.07, 7.548, 2.628], [1.682, 4.799, 2.679], [3.917, 7.173, 3.062], [4.334, 0.415, 0.156], [6.784, 3.295, 0.463], [8.754, 4.9, 4.421], [7.313, 2.61, 3.691], [5.769, 8.286, 0.103]]}}, "run_times": ["melt and quench on the learned potential PET-MAD-S 1.6, 5 runs (99 atoms): 2,099 to 6,553 s each on 16 vCPUs (AMD EPYC, Intel Xeon).", "r²SCAN+rVV10 relaxation in VASP, 6 runs (99 to 101 atoms): 694 to 5,717 s each on 16 vCPUs (AMD EPYC, Intel Xeon).", "r²SCAN response to a field in VASP, 4 runs (99 to 101 atoms): 1,306 to 4,046 s each on 16 vCPUs (AMD EPYC, Intel Xeon).", "r²SCAN+rVV10 force constants in VASP, 4 runs (99 to 101 atoms): 1,364 to 1,652 s each on 16 vCPUs (AMD EPYC, Intel Xeon).", "r²SCAN+rVV10 elastic constants in VASP, 6 runs (99 to 101 atoms): 2,103 to 3,202 s each on 16 vCPUs (AMD EPYC, Intel Xeon).", "HSE06 levels in VASP, 4 runs (99 to 101 atoms): 253 to 381 s each on 16 vCPUs (AMD EPYC, Intel Xeon).", "r²SCAN optical spectrum in VASP, 4 runs (99 to 101 atoms): 1,514 to 2,525 s each on 16 vCPUs (AMD EPYC, Intel Xeon).", "melt and quench on the learned potential PET-MAD-S 1.6 (with VASP's single points, to correct its pressure) (101 atoms): 3,988 s on 16 vCPUs (AMD EPYC)."]}